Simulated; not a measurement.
{"subject": "Segregation of W in place of Sc to the coincidence interface of Al3Sc(111) with Ru(0001)", "series": ["Guests in place of Sc at the coincidence interface of Al3Sc(111) with Ru(0001), in which the guest changes", "W in place of Sc at the interfaces of Al3Sc (L12), in which the other material or the faces that meet changes"], "method": "Plane-wave PAW r²SCAN, at a cutoff of 450 eV, with no spin–orbit coupling, zero-point energy or entropy. The periodic cell has 124 sites and one guest for every 0.87 nm² of the interface, 10.0 Å from its images. Its size is fixed, and its second interface, whose atoms are held, is 14.1 Å away across the Al3Sc. The learned potential PET-MAD proposed forms at the interface from 36 starts. r²SCAN relaxed 4 of those forms, mostly the likeliest to be lowest. The perfect crystal, in a cell of 108 sites, was searched likewise. Throughout, the perfect crystal included, the guest replaces one Sc atom. It may prefer another sort of site, which isn't compared here. A guest beside a vacancy wasn't tried, and a large one may lie lower there. Nor was it tried on the sites of the Ru or inside that, where it may lie lower. Relaxations ran to 0.015 eV/Å, looser than the program's default, on 4 k-points with a Gaussian smearing of 0.25 eV. Each energy is a single point on 27 k-points, at a smearing of 0.15 eV, with a search for lower electronic states, extrapolated to no smearing. In those the program solves a few k-points and interpolates to the rest, which isn't its default, and the search's trials take a coarser mesh. The other cells' meshes are about as dense. The other methods are such single points on r²SCAN's lowest structures, scaled to their own volume of Al3Sc: PBEsol (360 eV, lengths × 0.9961) and RPBE (360 eV, lengths × 1.0128). Neighbours are an element's atoms up to 1.25 times as far as its nearest. A segregation energy is a form's energy less that of the guest's lowest form in the perfect crystal, so a negative one means that the interface binds it. Whether the guest would dissolve or precipitate isn't tested.", "known_errors": "In our tests on 6 cases at interfaces, twice the area moved the lowest segregation energy by 0.04 eV on average (8% of the mean size, and at most 0.11 eV), and the change in the work of separation by 0.07 eV on average (8% of the mean size, and at most 0.18 eV). Harder searches on other potentials found a form over 0.05 eV lower, in the bulk or at the interface, in none of 20 random cases, and on the faces in 4 of 20. None of those tests had a compound wire or SiO2. ", "lab_check": "Too few measurements could be compared to pass or fail our segregation energies at interfaces. Against the only one, a loosely measured enthalpy at Al's interface with Al₂O₃, r²SCAN bound the guest too weakly, by 57% of the measured size.", "clean_interface": {"method": "r²SCAN", "surface_cells_of_wire_and_partner": [3, 13], "angle_between_their_shortest_lattice_vectors_deg": 16.1, "wire_strain_percent": 0, "partner_principal_strains_percent": [2.7, 2.7], "wire_thickness_A": 14.1, "partner_thickness_A": 8.5, "wire_atoms_in_a_full_layer": 12, "wire_atoms_added_at_the_interface": 0, "wires_outer_layers": [{"atoms": 12, "spacing_from_the_partners_first_layer_A": 2.17}], "pairs_across_the_interface": {"Al-Ru": {"shortest_A": 2.42, "within_3.2_A": {"pairs_per_nm2": 31.1, "mean_A": 2.71}}, "Sc-Ru": {"shortest_A": 2.45, "within_3.79_A": {"pairs_per_nm2": 15.0, "mean_A": 3.11}}}, "work_of_separation_J_m2": 3.97, "work_of_parting_one_layer_within_the_wire_J_m2": 2.54, "found_by": "learned potentials' searches over translations and the number of the wire's formula units, with the lowest forms relaxed in r²SCAN. The orientation and termination were chosen, and the interface was kept sharp."}, "in_the_perfect_crystal": [{"form": "in place of Sc", "r²SCAN": {"site_without_the_guest": {"neighbours": "12 Al at a mean 2.89 Å", "Voronoi_volume_A3": 17.1}, "guest_to_neighbours_A": {"Al": [2.84, 2.84, 2.84, 2.84, 2.84, 2.84, 2.84, 2.84, 2.84, 2.84, 2.84, 2.84]}, "guest_Voronoi_volume_A3": 16.2, "largest_move_of_the_host_A": 0.05, "guest_Bader_charge_e": -2.51}}], "at_the_interface": [{"form": "in place of Sc, 1.2 Å from the plane", "such_places_per_nm2": 1.15, "r²SCAN": {"site_without_the_guest": {"neighbours": "3 Ru at a mean 2.78 Å and 9 Al at a mean 2.88 Å", "Voronoi_volume_A3": 16.6}, "guest_to_neighbours_A": {"Al": [2.66, 2.66, 2.66, 2.77, 2.77, 2.78, 2.84, 2.84, 2.85], "Ru": [2.89, 2.9, 2.9]}, "guest_Voronoi_volume_A3": 15.4, "largest_move_of_the_host_A": 0.16, "guest_Bader_charge_e": -2.54, "segregation_energy_eV": -1.27}}, {"form": "in place of Sc, 1.2 Å from the plane (the tightest site)", "such_places_per_nm2": 1.15, "r²SCAN": {"site_without_the_guest": {"neighbours": "3 Ru at a mean 2.77 Å and 9 Al at a mean 2.87 Å", "Voronoi_volume_A3": 16.4}, "guest_to_neighbours_A": {"Al": [2.67, 2.67, 2.67, 2.78, 2.78, 2.78, 2.81, 2.81, 2.81], "Ru": [2.88, 2.89, 2.89]}, "guest_Voronoi_volume_A3": 15.2, "largest_move_of_the_host_A": 0.14, "guest_Bader_charge_e": -2.53, "segregation_energy_eV": -1.05}}, {"form": "in place of Sc, 1.2 Å from the plane", "such_places_per_nm2": 1.15, "r²SCAN": {"site_without_the_guest": {"neighbours": "1 Ru at a mean 2.45 Å and 9 Al at a mean 2.91 Å", "Voronoi_volume_A3": 17.4}, "guest_off_that_site_A": 0.4, "guest_to_neighbours_A": {"Ru": [2.49], "Al": [2.64, 2.65, 2.73, 2.76, 2.77, 2.83, 2.83, 2.84, 2.89]}, "guest_Voronoi_volume_A3": 15.5, "largest_move_of_the_host_A": 0.41, "guest_Bader_charge_e": -2.49, "segregation_energy_eV": -0.66}}, {"form": "in place of Sc, 3.5 Å from the plane (the roomiest site)", "such_places_per_nm2": 3.46, "r²SCAN": {"site_without_the_guest": {"neighbours": "12 Al at a mean 2.91 Å", "Voronoi_volume_A3": 17.5}, "guest_to_neighbours_A": {"Al": [2.79, 2.79, 2.8, 2.8, 2.81, 2.81, 2.82, 2.84, 2.86, 2.88, 2.96, 3.06]}, "guest_Voronoi_volume_A3": 16.4, "largest_move_of_the_host_A": 0.08, "guest_Bader_charge_e": -2.53, "segregation_energy_eV": -0.25}}], "lowest_form": {"segregation_energy_eV": {"r²SCAN": -1.27, "PBEsol": -1.23, "RPBE": -1.18}, "agreement": "The methods agree on the sign. In r²SCAN, PBEsol and RPBE the interface binds the guest. They span 0.09 eV, or 7% of the largest."}, "cohesion": {"method": "The cell is parted between its two materials by 13 Å of vacuum, with a dipole correction, and relaxed. The change in the work of separation is the guest's energy on the faces less that in its lowest form at the interface (Rice and Wang's measure), so a positive one strengthens it and a negative one embrittles it. This is ideal brittle parting, with no plasticity, and it matters only as far as the guest gathers there. r²SCAN relaxed 4 of the potential's forms on the faces. The two materials stay joined at the cell's second interface.", "lab_check": "This sort missed its lab check, of the sign of a guest's effect on adhesion. With the guest in the lowest form that counted on either face, r²SCAN (in some cases r²SCAN+rVV10) had the right sign in 12 of 13 cases where it lowers a measured adhesion, and in 6 of 11 where it raises one (3 of 11 before we found values on oxides' faces unsound, and stopped counting them). With the guest kept on the wire's face those were 9 of 13 and 9 of 11. Most of the measurements are loose, and a bare face can be far more reactive than a real one.", "doubts": ["Some of these results are doubtful; see the notes after them."], "with_the_guest_on_the_face_of_the_wire": {"form": "in place of Sc, 0.5 Å beneath the outermost plane of the face of Al3Sc, though open to the vacuum", "r²SCAN": {"site_without_the_guest": {"neighbours": "9 Al at a mean 2.88 Å"}, "guest_off_that_site_A": 0.33, "guest_to_neighbours_A": {"Al": [2.61, 2.62, 2.62, 2.84, 2.84, 2.84, 2.84, 2.85, 2.85]}, "largest_move_of_the_host_A": 0.11, "guest_Bader_charge_e": -2.58, "change_in_work_function_eV": -0.01, "segregation_energy_eV": -1.15}, "change_in_work_of_separation_eV_per_guest": {"r²SCAN": 0.12, "PBEsol": 0.17, "RPBE": 0.22}, "at_this_coverage": {"r²SCAN": {"J_m2": 0.02, "percent_of_the_clean_work": 0.6}}, "agreement": "The methods agree on the sign. In r²SCAN, PBEsol and RPBE it raises the work of separation of the interface. They span 0.10 eV, or 45% of the largest."}, "with_the_guest_on_the_face_of_the_other_material": {"form": "1.6 Å beyond the outermost plane of the face of Ru, with one Sc site left empty on the other face", "r²SCAN": {"site_without_the_guest": {"neighbours": "9 Al at a mean 2.88 Å"}, "guest_to_neighbours_A": {"Ru": [2.33, 2.33, 2.34]}, "largest_move_of_the_host_A": 0.18, "guest_Bader_charge_e": 0.51, "change_in_work_function_eV": -0.58, "segregation_energy_eV": 1.81}, "change_in_work_of_separation_eV_per_guest": {"r²SCAN": 3.08, "PBEsol": 3.0, "RPBE": 2.84}, "at_this_coverage": {"r²SCAN": {"J_m2": 0.57, "percent_of_the_clean_work": 14.3}}, "agreement": "The methods agree on the sign. In r²SCAN, PBEsol and RPBE it raises the work of this parting, which isn't the easiest. They span 0.24 eV, or 8% of the largest."}, "notes_on_the_results": {"doubts": ["The clean Al3Sc parts more easily within itself, so this isn't where the joint would break, and its own atoms may also gain by staying on the other face."]}}, "structure": {"about": "The lowest form at the interface, relaxed in r²SCAN, in Å, from the guest outwards. The interface is normal to z.", "cell": [[8.669, 5.005, 0.0], [-8.669, 5.005, 0.0], [0.0, 0.0, 22.54]], "atoms": "W 0.00 0.00 0.00; Al 0.01 1.68 -2.07; Al -1.46 -0.83 -2.07; Al 1.44 -0.85 -2.07; Al 2.74 -0.18 0.38; Al -1.52 -2.28 0.39; Al -1.21 2.47 0.38; Al -2.81 0.06 0.42; Al 1.45 2.41 0.42; Al 1.36 -2.47 0.42; Ru 0.37 1.45 2.47; Ru -1.46 -0.43 2.47; Ru 1.09 -1.07 2.47; Sc 2.87 1.64 -2.07; Sc -2.86 1.67 -2.07; Sc -0.02 -3.31 -2.07; Ru -2.32 2.35 2.55; Ru 3.22 0.82 2.56; Ru -0.89 -3.21 2.55; Al 1.45 0.83 -4.44; Al -1.45 0.84 -4.44; Al 0.00 -1.68 -4.44; Al 4.10 2.39 0.39; Al -4.12 2.36 0.38; Al 0.03 -4.75 0.39; Ru -0.27 4.10 2.49; Ru 3.70 -1.84 2.49; Ru -3.43 -2.31 2.50; Ru -1.13 1.15 4.58; Ru 1.57 0.39 4.58; Al 1.42 4.17 -2.05; Ru -0.43 -1.58 4.58; Al 4.33 -0.86 -2.03; Al 2.91 -3.32 -2.05; Al -4.33 -0.86 -2.05; Ru 2.53 3.44 2.49; Ru -4.25 0.44 2.49; Ru 1.73 -3.92 2.49; Sc 0.00 3.33 -4.41; Sc -2.89 -1.67 -4.41; Sc 2.88 -1.67 -4.41; Ru 0.93 3.05 4.59; Ru -3.12 -0.74 4.59; Ru 2.19 -2.35 4.59; Sc -5.78 0.00 0.24; Sc 5.78 0.01 0.30; Al -2.89 3.34 -4.42; Al 4.34 0.83 -4.42; Al 2.89 3.33 -4.44; Al -4.33 0.84 -4.44; Ru -1.75 3.80 4.66; Ru 4.19 -0.41 4.66; Ru -2.43 -3.44 4.66; Ru -3.84 1.93 4.61; Ru 3.60 2.34 4.61; Ru 0.24 -4.31 4.61; Al 5.75 1.68 -2.03; Ru 5.78 -0.02 2.74; Sc 0.00 -0.01 -6.80; Ru 0.47 1.52 6.63; Ru -1.56 -0.37 6.63; Ru 1.09 -1.18 6.63; Al -1.45 2.49 -6.78; Al 2.89 0.00 -6.78; Al -1.44 -2.51 -6.78; Al 1.45 2.50 -6.80; Al -2.89 -0.01 -6.80; Al 1.45 -2.51 -6.80; Ru -5.78 -0.01 4.61; Ru -2.24 2.30 6.68; Ru 3.12 0.78 6.68; Ru -0.88 -3.11 6.68; Al 7.25 -0.82 -2.03; Ru -0.17 4.18 6.69; Ru 3.71 -1.96 6.69; Ru -3.54 -2.25 6.69; Ru 2.47 3.46 6.69; Ru -4.24 0.40 6.69; Ru 1.77 -3.89 6.69; Al -4.33 2.49 -6.79; Al 4.33 2.50 -6.79; Al 0.00 5.00 -6.80; Al 7.22 0.83 -4.42; Al -7.23 0.83 -4.43; Ru 5.78 -0.01 6.68; Ru -1.05 1.24 8.70; Ru 1.61 0.28 8.70; Ru -0.56 -1.55 8.70; Sc 5.78 -0.01 -6.80; Sc -5.78 -0.01 -6.82; Al -0.02 1.65 -9.15; Al -1.42 -0.85 -9.15; Al 1.44 -0.82 -9.15; Ru 1.01 2.95 8.80; Ru -3.07 -0.62 8.80; Ru 2.06 -2.36 8.80; Ru -1.76 3.87 8.76; Ru 4.24 -0.42 8.76; Ru -2.48 -3.47 8.76; Ru -3.79 1.98 8.76; Ru 3.62 2.28 8.76; Ru 0.17 -4.29 8.76; Sc -2.91 1.66 -9.17; Sc 2.90 1.68 -9.17; Sc 0.01 -3.36 -9.17; Al 4.35 -0.82 -9.16; Al -4.34 -0.84 -9.19; Ru -5.78 -0.01 8.83; Al 5.79 1.64 -9.16; Al -5.77 1.65 -9.19; Al 1.36 0.96 11.01; Al -1.52 0.68 11.01; Al 0.16 -1.67 11.01; Sc -0.13 3.33 11.06; Sc -2.83 -1.79 11.06; Sc 2.96 -1.57 11.06; Al 7.20 -0.84 -9.16; Al 2.79 3.36 10.87; Al -7.22 -0.83 -9.19; Al -4.31 0.72 10.87; Al 1.53 -4.11 10.87; Al -2.96 3.27 10.86; Al 4.32 0.91 10.86; Al -1.36 -4.21 10.86"}, "run_times": ["relaxations with the learned potential PET-MAD, which propose the guest's sites, 3 runs (108 to 124 atoms): 50 to 123 s each on 16 vCPUs (AMD EPYC, Intel Xeon).", "r²SCAN relaxation, 14 runs (108 to 124 atoms): 68 to 766 s each on 8 vCPUs (AMD EPYC, Intel Xeon).", "r²SCAN single point, with a search for lower electronic states, in the DFT code, 2 runs (108 atoms): 221 to 381 s each on 8 vCPUs (AMD EPYC, Intel Xeon).", "PBEsol stresses of the perfect crystal, for its lattice, in the DFT code (4 atoms): 5 s on 16 vCPUs (AMD EPYC).", "PBEsol single point, with a search for lower electronic states, in the DFT code, 2 runs (108 atoms): 75 to 205 s each on 8 vCPUs (AMD EPYC, Intel Xeon).", "RPBE stresses of the perfect crystal, for its lattice, in the DFT code (4 atoms): 5 s on 16 vCPUs (AMD EPYC).", "RPBE single point, with a search for lower electronic states, in the DFT code, 2 runs (108 atoms): 100 to 315 s each on 8 vCPUs (AMD EPYC, Intel Xeon).", "r²SCAN single point, with a search for lower electronic states, in the DFT code, 5 runs (124 atoms): 478 to 1,307 s each on 16 vCPUs (AMD EPYC, Intel Xeon).", "PBEsol single point, with a search for lower electronic states, in the DFT code, 4 runs (124 atoms): 132 to 476 s each on 16 vCPUs (AMD EPYC, Intel Xeon).", "RPBE single point, with a search for lower electronic states, in the DFT code, 4 runs (124 atoms): 222 to 374 s each on 16 vCPUs (AMD EPYC, Intel Xeon 6975P-C).", "r²SCAN single point, with a search for lower electronic states, in the DFT code (124 atoms): 45 s on one H200.", "r²SCAN single point, with a search for lower electronic states, in the DFT code, 2 runs (124 atoms): 50 to 57 s each on one H100.", "PBEsol single point, with a search for lower electronic states, in the DFT code (124 atoms): 22 s on one H200.", "RPBE single point, with a search for lower electronic states, in the DFT code (124 atoms): 21 s on one H200."]}